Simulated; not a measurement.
{"formula": "NaBiO3", "space_group": "R-3", "property": "the band gap in the modified Becke–Johnson potential, a semilocal stand-in for a hybrid", "method": {"name": "the mBJ potential, starting from the crystal as relaxed in r²SCAN", "program": "VASP 6.6.1", "run_in": "mBJ", "in_general": "Tran and Blaha's potential (2009) is made for gaps. It is self-consistent on the ground state's structure and magnetic order, without spin–orbit coupling. In our tests against measured gaps, it erred by 0.2 eV without bias for 29 common s–p semiconductors, where r²SCAN was 0.55 too low. mBJ averaged 0.7 too low for wide-gap insulators, 0.4 for empty d shells and 1.3 for copper(I). Open d shells can be far off. VASP gives the potential and its levels, and our own scripts find the band edges.", "caveats": ["The authors of mBJ fitted its two parameters to the measured band gaps of 23 solids, and this crystal may have been among them."]}, "structure": {"cell": {"a": 5.586, "c": 15.893}, "sites": [["Na", "6c", 0, 0, 0.1388], ["Bi", "6c", 0, 0, 0.3433], ["O", "18f", 0.0169, 0.3869, 0.9254]], "relaxed_in": "r²SCAN", "starting_structure": "a measured one from the Crystallography Open Database"}, "values": {"band_gap_in_mBJ_in_eV": 2.72, "excess_of_the_least_direct_gap_over_the_band_gap_in_mBJ_in_eV": 0.08}, "notes_on_the_results": {"notes": ["Band gap in mBJ, by VASP, on the structure that r²SCAN gave: 2.72 eV, indirect, from a point near k = (0.31, −0.17, 0.56) to Γ. The least direct gap is 2.80 eV, at Γ. Here k is in the reciprocal axes of the conventional cell.", "The potential's strength c, which follows from the cell's mean of |∇ρ|/ρ, is 1.47. Becke and Johnson's own potential has c = 1.", "Band gap in r²SCAN itself, by our DFT code in the ground state: 1.72 eV, indirect, from a point near k = (0.55, −0.37, 0.37) to Γ."]}, "run_times": {"this_calculation": ["VASP, mBJ ground state and band-edge search (10 atoms, 4×4×4 k-mesh): 2.0 min on 16 vCPUs (AMD EPYC)."]}}